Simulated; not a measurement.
{"formula": "NbPd6Cu5", "space_group": "Cmmm", "property": "Bader charges", "method": {"name": "r²SCAN, with Bader's analysis of the density", "program": "our DFT code", "known_error": "In our tests on over 100 crystals, our DFT code's and VASP's mean charges of an element differed by 0.01 e in the median, and by about 0.3 e at most, in perchlorates, where our DFT code's match a calculation with all the electrons."}, "notes": ["Sites are numbered by element in the order of the structure's list, and are given only where an element's atoms differ by 0.05 e or more.", "A Bader charge is not an oxidation state: in a salt it's usually smaller, and in an alloy it also counts how the atoms share the space.", "Our own script averages the atoms' charges, and gives any maximum of the density on a bond between two like atoms of a non-metal or metalloid to those atoms.", "Electrons between the atoms, as in an electride, count as an atom's unless the density has a maximum there."], "values": {"mean_charges_e": {"Nb": 1.53, "Pd": -0.4, "Cu": 0.17}, "charges_of_unlike_sites_e": {"Pd1": -0.45, "Pd2": -0.37, "Cu1": 0.21, "Cu2": 0.12, "Cu3": 0.2}, "mean_basin_volumes_Å3": {"Nb": 12.3, "Pd": 15.9, "Cu": 11.4}}, "structure": {"cell": {"a": 3.958, "b": 11.834, "c": 7.037}, "sites": [["Nb", "2a", 0, 0, 0], ["Pd", "4l", 0, 0.5, 0.251], ["Pd", "8n", 0, 0.167, 0.2528], ["Cu", "2d", 0, 0, 0.5], ["Cu", "4i", 0, 0.3307, 0], ["Cu", "4j", 0, 0.3355, 0.5]], "relaxed_in": "r²SCAN", "starting_structure": "a calculated one from the Alexandria database"}, "ground_state": {"method": "r²SCAN", "program": "our DFT code", "energy_above_hull_meV_per_atom": 9, "magnetic_order": "none"}, "run_times": {"this_property": ["Our DFT code, r²SCAN single point with Bader charges (12 atoms, 540 k-points): 93 s on 4 vCPUs (Intel Xeon)."]}}